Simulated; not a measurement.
{"formula": "Na4Au2SbAs", "space_group": "Amm2", "property": "orbital make-up of the electronic states", "method": {"name": "r²SCAN, with Löwdin's projections of the states", "program": "our DFT code", "known_error": "In our tests on 61 crystals, our DFT code and VASP agreed within 0.05 eV on a centre and 1 point on a share nine times in ten, but another choice of orbitals often changes a share by 10 to 60% of itself, and typically moves a centre by 0.1 eV, or by 0.3 for an early metal's d and 0.7 for a metal's p."}, "notes": ["Our DFT code projects the states on free atoms' orbitals, made orthogonal by Löwdin's method, and our own script averages over energy, so counts and shares are approximate.", "A shell's centre is the mean energy of the middle 80% of its filled states, over all its element's atoms, and its marks are the means around their 10% and 90% points. Its count includes its share of the bonds, so a formally empty shell has one too.", "Energies are from the valence-band top, and states are counted down to −12 eV, or −17 for Sb 5s, Sb 5p, As 4s and As 4p. A shell may have gaps between its marks, so its centre is a mean and needn't be a level. Weight in a distant band can pull a mark far out, and the centre too.", "The shares of the highest filled and the lowest empty state are means over any states that are degenerate with them. Those within 0.3 eV can differ, since a flatter band nearby can outweigh that state.", "These states are calculated without spin–orbit coupling, which would split Au 5d and Sb 5p.", "The remaining notes are on the crystal's structure and ground state.", "With spin–orbit coupling a gap in r²SCAN is usually too narrow, so it needn't be nearer the real one than the gap without."], "caution": "Some of these results are doubtful; see the notes after them.", "values": {"filled_shells": {"Au 5d": {"electrons_per_atom": 9.8, "centre_eV": -4.1, "lower_mark_eV": -5.2, "upper_mark_eV": -2.8}, "Sb 5s": {"electrons_per_atom": 1.7, "centre_eV": -8.86, "lower_mark_eV": -9.3, "upper_mark_eV": -4.5}, "Sb 5p": {"electrons_per_atom": 4.4, "centre_eV": -1.78, "lower_mark_eV": -4.6, "upper_mark_eV": -0.5}, "As 4s": {"electrons_per_atom": 1.8, "centre_eV": -10.3, "lower_mark_eV": -10.9, "upper_mark_eV": -5.4}, "As 4p": {"electrons_per_atom": 4.3, "centre_eV": -1.97, "lower_mark_eV": -4.9, "upper_mark_eV": -0.5}}, "shares_within_0.3_eV_of_the_valence_band_top_percent": {"Sb 5p": 29, "Au 5d": 28, "As 4p": 28, "the rest": 16}, "shares_within_0.3_eV_of_the_conduction_band_bottom_percent": {"Sb 5p": 4, "As 4p": 3, "Au 5d": 1, "As 4s": 1, "Sb 5s": 1, "the rest": 89}, "shares_of_the_highest_filled_state_percent": {"Au 5d": 42, "Sb 5p": 19, "As 4p": 16, "the rest": 22}, "shares_of_the_lowest_empty_state_percent": {"the rest": 99}}, "structure": {"cell": {"a": 5.787, "b": 9.046, "c": 7.357}, "sites": [["Na", "4d", 0, 0.1744, 0], ["Na", "4e", 0.5, 0.184, 0.3133], ["Au", "4c", 0.2514, 0, 0.677], ["Sb", "2a", 0, 0, 0.3714], ["As", "2b", 0.5, 0, 0.9565]], "relaxed_in": "r²SCAN", "starting_structure": "a calculated one from the Open Quantum Materials Database"}, "ground_state": {"method": "r²SCAN", "program": "our DFT code", "energy_above_hull_meV_per_atom": 5, "magnetic_order": "none"}, "notes_on_the_results": {"notes": ["The rest of the states lies in shells that aren't named, such as most elements' outer s, or in no orbital, as between the atoms. At the conduction-band bottom it is so large that the named shells are a poor description. Most metals' empty p shells aren't projected on, so their neighbours' counts and shares take in part of that weight.", "The remaining notes are on the crystal's structure and ground state.", "Without spin–orbit coupling, a narrow gap in r²SCAN of a compound of Sb, Te, Hg or Tl can be too wide as well as too narrow."]}, "run_times": {"this_property": ["Our DFT code, r²SCAN single point with density of states (8 atoms, 5×5×5 k-mesh, 10×10×10 k-mesh for the density of states): 36 s on 16 vCPUs (Intel Xeon)."]}}